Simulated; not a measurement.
{"formula": "AgB3O5", "space_group": "Pna2_1", "property": "relaxed structure and formation energy", "method": {"name": "r²SCAN", "program": "dft", "known_error": "On oxides and halides in our tests, it missed measured formation enthalpies by 0.07 eV per atom and volumes by 1% on average. Its competing phases and elements may have used any of our builds. Put on one zero, their energies agreed within 0.13 meV per atom in nine of ten, but about one magnetic run in fifty ended in another state."}, "notes": ["A learned potential took the relaxation's first steps, and DFT finished it. No distortion of lower symmetry was looked for, except any that an order of spins or orbitals brings, so the crystal may be unstable against one.", "The hull is built from a list of measured and predicted phases of these elements, in the same method. Most of those were relaxed by a learned potential and then loosely by DFT, which in a few left the potential's cell as it was.", "In our tests the cohesive energies of 22 transition metals missed by 0.4 eV per atom on average, and a compound carries its elements' errors in proportion.", "A label such as B1 counts that element's sites, in the structure's order.", "The formation energy is relative to fcc Ag, α-rhombohedral B and O₂ molecules.", "The relaxed crystal is itself among the listed phases, one from the Materials Project.", "r²SCAN puts Cu's and Ag's filled d levels too high, so such a compound's gap is typically 0.8 to 1.5 eV too narrow, and can close."], "structure": {"cell": {"a": 10.349, "b": 8.317, "c": 3.874}, "sites": [["Ag", "4a", 0.0776, 0.0877, 0], ["B", "4a", 0.028, 0.3981, 0.4226], ["B", "4a", 0.1636, 0.7447, 0.1554], ["B", "4a", 0.1861, 0.4584, 0.9647], ["O", "4a", 0.035, 0.7448, 0.0617], ["O", "4a", 0.0727, 0.5072, 0.7214], ["O", "4a", 0.1324, 0.3518, 0.2137], ["O", "4a", 0.2058, 0.8882, 0.2849], ["O", "4a", 0.2352, 0.6095, 0.1166]], "relaxed_in": "r²SCAN", "before_relaxation": {"source": "a calculated one from the Materials Project", "space_group": "Pna2_1", "cell": {"a": 10.335, "b": 8.325, "c": 3.874}, "sites": [["Ag", "4a", 0.0775, 0.0887, 0], ["B", "4a", 0.0288, 0.3983, 0.4247], ["B", "4a", 0.1631, 0.7461, 0.1567], ["B", "4a", 0.187, 0.4599, 0.9661], ["O", "4a", 0.0341, 0.745, 0.0631], ["O", "4a", 0.0728, 0.5077, 0.7231], ["O", "4a", 0.1336, 0.353, 0.2155], ["O", "4a", 0.2046, 0.8899, 0.2864], ["O", "4a", 0.2353, 0.6113, 0.1178]]}}, "values": {"formation_energy_eV_per_atom": -2.183, "energy_above_hull_meV_per_atom": 7, "cohesive_energy_eV_per_atom": 6.14, "band_gap_eV": 2.71, "gap_is_direct": false, "least_direct_gap_eV": 2.81, "density_g_per_cm3": 4.39, "volume_Å3_per_atom": 9.26, "magnetic_order": "none", "dimensions_of_bonding": 3, "is_polar": true, "nearest_neighbours_Å": {"B–O": 1.35, "Ag–O": 2.39}, "neighbours": {"Ag": "6 O (4 at 2.39 to 2.49 and 2 at 2.83 to 2.90 Å) and 2 Ag at 2.91 Å [2 more O at 3.06 to 3.08 Å]", "B1 and B3": "4 O at 1.40 to 1.56 Å", "B2": "3 O (1 at 1.35, 1 at 1.37 and 1 at 1.38 Å)", "O1": "2 B at 1.38 and 1.46 Å (122° apart) and 3 Ag (1 at 2.49, 1 at 2.83 and 1 at 2.90 Å)", "O2": "3 B (1 at 1.52, 1 at 1.54 and 1 at 1.56 Å)", "O3, O4 and O5": "2 B at 1.35 to 1.48 Å (121 to 141° apart) and 1 Ag at 2.39 to 2.45 Å"}, "shortest_distances_of_other_pairs_Å": {"Ag–B": 3.05}, "lowest_mixture_of_other_formulas": [{"formula": "Ag2B8O13", "space_group": "P2_1/c", "share_of_atoms": 0.73, "formation_energy_eV_per_atom": -2.262, "structure_is_from": "the Materials Project"}, {"formula": "Ag3B5O9", "space_group": "P2_12_12_1", "share_of_atoms": 0.27, "formation_energy_eV_per_atom": -1.956, "structure_is_from": "the Materials Project"}], "energy_above_that_mixture_meV_per_atom": -4}, "notes_on_the_results": {"notes": ["Through its 6 O, Ag shares edges with 2 Ag and 2 B, and corners with 2 Ag (Ag–O–Ag 93°) and 8 B. Through its 4 O, B1 shares an edge with 1 Ag, and corners with 2 Ag and 6 B (B–O–B 110 to 122°). Through its 3 O, B2 shares an edge with 1 Ag, and corners with 3 Ag and 3 B (B–O–B 122 to 141°). Through its 4 O, B3 shares corners with 3 Ag and 5 B (B–O–B 110 to 141°).", "The crystal lies 7 meV per atom above another structure of this formula, one built by analogy with a form of LiB₃O₅, in space group Pna2_1 too but 11% larger in volume. That structure has a formation energy of −2.190 eV per atom and 10.2 Å³ per atom, and is listed with 36 atoms in its primitive cell. On its own mesh of k-points, that structure's gap is 3.2 eV in r²SCAN.", "No moments survive from a start with parallel spins.", "The band gap is indirect, from a point near k = (0.5, 0.38, 0.45) to Γ. The least direct gap lies at Γ. Here k is in the reciprocal axes of the conventional cell."]}, "run_times": {"relaxation_and_ground_state": ["The learned potential PET-MAD, first guess at the structure, which DFT may not use (36 atoms): 16 s on 4 vCPUs (AMD EPYC).", "r²SCAN single point, 2 runs (36 atoms): 9 s (36 k-points, spin-polarised) and 16 s (120 k-points) on 16 vCPUs (AMD EPYC).", "r²SCAN relaxation (36 atoms, 36 k-points, 5 steps): 14 s on 16 vCPUs (AMD EPYC).", "r²SCAN single point with band energies, 3 runs (36 atoms, 36 k-points): from 8 s (bands at 10 k-points) to 21 s (bands at 67 k-points) on 16 vCPUs (AMD EPYC), summing to 41 s.", "Together these used 22 vCPU-minutes."]}}